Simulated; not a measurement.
{"fragment": "SiH2Br", "formula": "SiH2Br", "face": "ZrSi₂(021)", "about": "Part of a network of reactions for the thermal atomic layer deposition of ZrSi2 on itself. The slab was cut from the crystal at rev-vdW-DF2's lattice (a = 3.698, b = 14.789, c = 3.674 Å), and is 8.9 Å thick, with its lowest 56% of atoms held and Si outermost. In rev-vdW-DF2 it had the lowest surface energy, by only 2.8%, of 36 endings of 9 low-index faces that aren't polar, each in its smallest cell, at chemical potentials midway between those of the film's equilibria with its two neighbouring solids. In rev-vdW-DF2's tests of this slab with Cl, CO and an adatom, a finer k-mesh than the energies' moved an energy of adsorption by up to 0.02 eV (1.3%), a wider cell (where the site was the same) by 0.03 eV (2.3%), and more held layers by 0.10 eV (7.1%), where the percentages are of those energies' mean size. By rev-vdW-DF2's static energies this ending would take up more Si even at the film's Si-poor limit, so a lone fragment here binds to a face that would probably be partly covered.", "method": "Plane-wave PAW DFT. rev-vdW-DF2 made the structures and vibrations, from starts that learned potentials proposed, and r²SCAN+rVV10, optB88-vdW and RPBE are single points on those structures. optB88-vdW is close kin to rev-vdW-DF2, so their agreement shows little, and RPBE has no dispersion, so it binds large fragments too weakly. A star marks what is adsorbed. Each fragment is alone in its cell on a clean face, where a film that grows is crowded and rough. Energies are electronic, with no zero-point energy unless they say so. The slab is Zr18Si36, with its lowest 30 atoms held, in a cell of 0.92 nm² by 25 Å, with a dipole correction. Its k-mesh is 2×2 shifted for structures and 3×3 for energies, which are extrapolated from a Gaussian smearing of 0.2 eV. Each energy had a search for lower electronic states. rev-vdW-DF2's also tested for a magnet, and the other methods have spin only where it found one. Free molecules and solids were relaxed in rev-vdW-DF2 too, in cells and meshes of their own, and each method has one cutoff for them and the slab. Atoms count as bonded within 1.22 times the sum of their covalent radii plus 0.1 Å, and hollows of different stacking aren't told apart. Wavenumbers are with the slab held still, so by the reduced mass the stretch of a bond to one of its atoms is too low, by up to about half where that atom is much the lighter.", "search": "The learned potential PET-MAD relaxed 40 starts, which were made by docking it at random sites. It then tried 16 changes to the lowest. Another learned potential relaxed 96 more starts. DFT relaxed 5 of the proposed structures.", "known_errors": ["Against 9 binding energies of H, O and small molecules on Ru, Rh and Ir, derived from measurements, the mean absolute error was 0.33 eV (29% of the mean size) in rev-vdW-DF2, 0.49 (43%) in r²SCAN+rVV10, 0.33 (29%) in optB88-vdW and 0.29 (25%) in RPBE. In rev-vdW-DF2, all of them were too strong. RPBE's error is mostly that of NH₃ and two alkanes, which it binds too weakly or not at all. In rev-vdW-DF2, 7 differences between them of over 0.2 eV (0.61 on average) were 25% off, and 100% had the right sign. So rev-vdW-DF2 missed our pass mark (0.2 eV and 25%, with differences under 50% off and 85% right in sign). Trends between faces are barely tested. No measured case had a halogen, a precursor or a large ligand, or was on Mo or a compound.", "A random 75 early fragments were searched again, about three times as hard and from another seed. In rev-vdW-DF2 that found a state over 0.1 eV lower (3% of a mean formation energy) in 6 of them, by at most 0.8 eV. The larger ones among them had had about 50 to 65 starts on PET-MAD, where later ones have 112."], "first_starts_that_became_something_else_on_PET-MAD": {"SiH2* + Br*": 3, "SiHBr* + H*": 1}, "formation_energy_eV": {"reaction": "SiH4(g) + HBr(g) → SiH2Br* + 1.5 H2(g)", "rev-vdW-DF2": -1.95, "r²SCAN+rVV10": -2.07, "optB88-vdW": -1.95, "RPBE": -1.26, "range": "0.81 eV, 45% of their mean size (0.12 eV without RPBE)", "signs": "agree"}, "in_rev-vdW-DF2": {"bonded": "Si to 1 Si and 1 Zr; H to 1 Zr", "bonds_to_the_slab_Å": {"Si1–Si(s)": [2.32], "Si1–Zr(s)": [2.99], "H2–Zr(s)": [2.15]}, "own_bonds_Å": {"Si1–H2": 1.56, "Si1–H3": 1.49, "Si1–Br4": 2.24}, "bader_charge_e": -0.29, "bader_charges_e": {"Si1": 1.66, "H2": -0.66, "H3": -0.62, "Br4": -0.66}, "work_function_eV": {"clean": 4.95, "with_it": 4.89}, "d_band_centre_of_the_bonded_atoms_when_clean_eV": 1.31, "largest_move_of_a_slab_atom_Å": 0.2, "wavenumbers_cm-1": "27 37 82 169 279 417 441 656 742 1081 1748 2163", "poses_and_their_eV_above_it_on_the_structures_mesh": [["Si to 1 Si and 1 Zr; H to 1 Zr", 0.0], ["Si to 1 Si; Br to 1 Zr", 0.16], ["Si to 1 Si and 1 Zr; H to 1 Zr", 0.24], ["Si to 1 Si and 1 Zr; H to 1 Zr; Br to 1 Zr", 0.46]], "structure_Å": "Si1 0.00 0.00 1.44; H2 -1.30 0.79 1.08; H3 0.80 0.97 2.23; Br4 -0.75 -1.60 2.82; Zr(s) -1.41 0.81 -1.07; Si(s) 0.93 -0.76 -0.54"}, "run_times": ["a search for a fragment's poses with the learned potential PET-MAD (58 atoms): 68 s on 16 vCPUs (AMD EPYC).", "relaxations with a learned potential, and not DFT (58 atoms): 8 s on one shared H100.", "rev-vdW-DF2 relaxation of a slab, 6 runs (54 to 58 atoms): 18 to 202 s each on 16 vCPUs (AMD EPYC, Intel Xeon).", "rev-vdW-DF2 single point on a slab, with a search for lower electronic states, 3 runs (54 to 58 atoms): 11 to 244 s each on 16 vCPUs (AMD EPYC, Intel Xeon).", "r²SCAN+rVV10 single point on a slab, with a search for lower electronic states, 2 runs (54 to 58 atoms): 75 to 105 s each on 16 vCPUs (AMD EPYC, Intel Xeon).", "optB88-vdW single point on a slab, with a search for lower electronic states, 2 runs (54 to 58 atoms): 50 to 60 s each on 16 vCPUs (Intel Xeon).", "RPBE single point on a slab, with a search for lower electronic states, 2 runs (54 to 58 atoms): 16 to 31 s each on 16 vCPUs (AMD EPYC, Intel Xeon).", "rev-vdW-DF2 force constants of an adsorbate by finite differences in the DFT code (58 atoms): 295 s on 16 vCPUs (Intel Xeon)."]}